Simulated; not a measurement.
{"formula": "HoPt3", "space_group": "Pm-3m", "property": "a structure, formation energy and energy above competing phases from up to four learned potentials", "method": {"name": "a look by learned potentials, starting from the crystal as relaxed in r²SCAN", "program": "UPET 0.3.1; MACE 0.3.16; ASE 3.30", "run_in": "the learned potential PET-OMat", "as_run": ["Learned potentials relaxed the crystal again, with its symmetry kept, so the structure and all values here come from their relaxations and not from DFT's. They give no moments and no gap. This is PET-OMat's structure."], "in_general": "Up to four learned potentials, and not DFT, relax the crystal, its elements and its likeliest competing phases: PET-MAD 1.6 and PET-OMATPES, which learned r²SCAN, and PET-OMat and MACE-MPA-0, which learned PBE. The first that suits it gives the values. None has dispersion or tells magnetic orders apart. For nine in ten dense, nonmagnetic crystals, volume was within 1% of r²SCAN's, and energy above competing phases within 25 meV per atom. ASE relaxes each structure, and our own scripts compare their energies. A gas is taken as a solid, with a fixed correction to r²SCAN's gas in the potentials that learned that functional.", "caveats": ["PET-OMat learned PBE, so this tool's usual accuracy against r²SCAN doesn't hold here. In our tests its volumes were typically 2% larger than r²SCAN's, and its formation energies up to 0.3 eV per atom higher, though most of that cancelled in the energy above competing phases.", "Our PAW files hold the 4f electrons of Ho in the core, as those of a trivalent ion, so its 4f moments and levels are left out unless a method treats that shell by name."]}, "notes": ["potential | learned from | space group | volume (Å³ per atom) | formation energy (eV per atom) | height above the lowest mixture (meV per atom)", "PET-MAD is left out, since it didn't learn Ho soundly. PET-OMATPES is left out, since it learned Ho with 4f in the valence, where our DFT holds it in the core.", "PET-OMat learned PBE, so this tool's usual accuracy against r²SCAN doesn't hold here. In our tests its volumes were typically 2% larger than r²SCAN's, and its formation energies up to 0.3 eV per atom higher, though most of that cancelled in the energy above competing phases.", "Fixed settings of the potentials' relaxations of a crystal and its competing phases, unless a run says otherwise: BFGS moves the atoms and the cell together, in steps of up to 0.15 Å, until the forces are under 0.003 eV/Å or ten energies in a row lie within 0.04 meV per atom. It stops after 300 steps, or fewer in a cell of over 20 atoms, and has then settled only if its energy moved by under 2 meV per atom in the last fifth of those steps."], "structure": {"cell": {"a": 4.076}, "sites": [["Ho", "1a", 0, 0, 0], ["Pt", "3c", 0, 0.5, 0.5]], "relaxed_in": "r²SCAN", "starting_structure": "a measured one from the Crystallography Open Database"}, "values": {"volume_in_a_learned_potential_at_its_own_relaxed_structure_in_Å³_per_atom": 17.31, "formation_energy_in_a_learned_potential_at_its_own_relaxed_structures_in_eV_per_atom": -1.045, "energy_above_competing_phases_in_a_learned_potential_at_its_own_relaxed_structures_in_meV_per_atom": -105}, "notes_on_the_results": {"notes": ["Learned potentials relaxed the crystal again, with its symmetry kept, so the structure and all values here come from their relaxations and not from DFT's. They give no moments and no gap. This is PET-OMat's structure.", "Relaxed HoPt₃: space group Pm-3m, 4 atoms in the primitive cell, 17.31 Å³ per atom, 17.99 g/cm³", "{\"group\": \"Pm-3m\", \"cell\": {\"a\": 4.106}, \"sites\": [[\"Ho\", \"1a\", 0, 0, 0], [\"Pt\", \"3c\", 0, 0.5, 0.5]]}", "Neighbours: Ho has 12 Pt at 2.90 Å [cuboctahedron]. Pt has 4 Ho at 2.90 Å and 8 Pt at 2.90 Å [cuboctahedron].", "PET-OMat | PBE | Pm-3m | 17.31 | −1.045 | −105", "MACE-MPA-0 | PBE | Pm-3m | 17.55 | −1.050 | −116", "Each potential's energies are on its own scale. It relaxed the elements too, and the listed phases that were likeliest to compete: 4 compounds of other formulas. In PET-OMat the energy above these competing phases is −105 meV per atom, which is the height above the mixture.", "In each potential, the lowest mixture is 75% Ho₂Pt₇ (structure by analogy, space group R-3m) and 25% HoPt₂ (structure by analogy, space group Cmcm), by atoms.", "Relaxing the crystal took 3 steps in PET-OMat and 3 steps in MACE-MPA-0."]}, "run_times": {"this_calculation": ["The learned potentials MACE-MPA-0 and PET-OMat, relaxation in each, 8 runs: from 8 s (4 atoms) to 15 s (18 atoms) on 4 vCPUs (AMD EPYC), summing to 91 s.", "The learned potentials MACE-MPA-0, PET-MAD, PET-OMat and PET-OMATPES, relaxation in each (1 atom): 28 s on 4 vCPUs (AMD EPYC).", "Together these used 7.9 vCPU-minutes."]}}